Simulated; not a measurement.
{"material": "ZnO with Ca on 50% of the cation sites, stress-free", "wanted": "its permittivity, stiffness and piezoelectric constants", "series": ["ZnO with 24 X on cation sites, in a cell of 48 formula units, stress-free: the element X changes", "ZnO with n Ca on cation sites, in a cell of 48 formula units, stress-free: the number n changes"], "method": "Plane-wave PAW DFT in our DFT code, at 0 K, in a neutral periodic cell of 48 formula units, Zn24Ca24O48, with a smooth cutoff centred at 570 eV (510 in HSE06). Structures were searched with the learned potential PET-MAD, and relaxed on the forces of r²SCAN+rVV10. The cations are in one fixed quasi-random arrangement. The cell's a and c are relaxed, and it keeps its hexagonal shape. Values in r²SCAN, PBEsol, LDA and HSE06 are each relaxed again in that functional, on its own lattice. Gaps are between the last filled and the first empty level on four k-points that include Γ, after a search for lower electronic states. Optical permittivities and Born charges are by perturbation theory, on k-points that our DFT code refines. The ions' harmonic response, the stiffness and the Berry phases are by finite differences on a shifted 2×2×2 k-mesh, and in HSE06 on those four points.", "definitions": "Permittivities are relative and at fixed strain, stiffnesses are at fixed field, and piezoelectric constants are the proper ones. All are those of one domain, with no part from moving walls, hopping defects or a change of phase. Axis 3 is c, from a cation to the anion that it bonds along c, and the tensors are averaged about it. d33f = e33/C33 and e31f = e31 − e33·C13/C33 are a clamped film's, kt² = e33²/(e33² + ε₀·ε33·C33), and the sound speed is the longitudinal one at open circuit. The effective polar frequency is that at which one vibration with all the Born charges' strength would give the ions' part of the permittivity. The shifts are means along axis 3, for a field or a strain along it, and linearity is tested only there. Coordinations are Hoppe's effective ones.", "known_errors": ["Mean errors of r²SCAN+rVV10 against measurements at room temperature, with marks that were set beforehand: undoped wurtzites' stiffness, 5% on 15 values (mark 10%); undoped wurtzites' piezoelectric constants, 17% on 6 values (mark 20%); undoped wurtzites' static permittivity, 8% on 5 values (mark 15%); d33 in wurtzite alloys other than AlScN, 57% on 4 values (mark 30%), which misses; their gain in d33, 37% on 6 changes with doping (mark 50%); wurtzites' optical permittivity, 12% on 11 values (mark 10%) and 37% on 5 changes with doping (mark 50%), which misses.", "For ZnO and its alloys alone, the sizes were off by these amounts: static permittivity +12 to +18% (2 values); constants e +9 to +43% (3 values); constants d +71 to +122% (2 values); stiffness −19 to +14% (5 values); optical permittivity +13 to +20% (7 values).", "Most alloys' measured values are films' or resonators', and laboratories differ by up to about half, so that error may not all be the method's. Strained films, GaN's piezoelectric constants and hosts other than AlN, GaN and ZnO weren't checked against measurements.", "Against denser k-meshes, in three alloys, the semilocal permittivities, stiffnesses and e33 moved by 0.2% at most, and the shears' e by under 2%.", "In 8 polar cells VASP, along our DFT code's patterns of shifts, differed on average by 12.6% in the ions' part of ε33, 1.2% in e33 and 0.3% in C33.", "In 12 nitride alloys, the standard deviation between two or three quasi-random arrangements was 0 to 8% in e33, 1 to 12% in d33f and 0 to 5% in ε33."], "doubts": ["Some of these results are doubtful; see the notes after them."], "phases": {"wurtzite": {"static_permittivity_33": {"r²SCAN+rVV10": 13.68, "r²SCAN": 13.97, "PBEsol": 15.05, "LDA": 14.25, "HSE06": 12.96}, "static_permittivity_11": {"r²SCAN+rVV10": 8.48, "r²SCAN": 8.73, "PBEsol": 9.17, "LDA": 8.59, "HSE06": 8.44}, "optical_permittivity_33": {"r²SCAN+rVV10": 3.63, "r²SCAN": 3.6, "PBEsol": 3.98, "LDA": 3.97, "HSE06": 3.32}, "optical_permittivity_11": {"r²SCAN+rVV10": 3.63, "r²SCAN": 3.6, "PBEsol": 3.94, "LDA": 3.94, "HSE06": 3.31}, "e33_C_per_m2": {"r²SCAN+rVV10": 2.35, "r²SCAN": 2.38, "PBEsol": 2.53, "LDA": 2.49, "HSE06": 2.41}, "e31_C_per_m2": {"r²SCAN+rVV10": -0.48, "r²SCAN": -0.51, "PBEsol": -0.54, "LDA": -0.53, "HSE06": -0.56}, "e15_C_per_m2": {"r²SCAN+rVV10": -0.21, "r²SCAN": -0.21, "PBEsol": -0.22, "LDA": -0.21, "HSE06": -0.22}, "d33_pm_per_V": {"r²SCAN+rVV10": 55.5, "r²SCAN": 65.8, "PBEsol": 91.6, "LDA": 62.6, "HSE06": 115.3}, "d31_pm_per_V": {"r²SCAN+rVV10": -19.2, "r²SCAN": -23.4, "PBEsol": -32.7, "LDA": -21.9, "HSE06": -42.5}, "d15_pm_per_V": {"r²SCAN+rVV10": -4.5, "r²SCAN": -4.7, "PBEsol": -5.0, "LDA": -4.7, "HSE06": -4.9}, "d33f_pm_per_V": {"r²SCAN+rVV10": 24.14, "r²SCAN": 25.66, "PBEsol": 29.93, "LDA": 24.87, "HSE06": 29.56}, "e31f_C_per_m2": {"r²SCAN+rVV10": -2.39, "r²SCAN": -2.54, "PBEsol": -2.93, "LDA": -2.68, "HSE06": -2.98}, "thickness_coupling_kt2_percent": {"r²SCAN+rVV10": 31.9, "r²SCAN": 33.0, "PBEsol": 36.3, "LDA": 33.0, "HSE06": 38.3}, "C33_GPa": {"r²SCAN+rVV10": 97, "r²SCAN": 93, "PBEsol": 85, "LDA": 100, "HSE06": 81}, "C11_GPa": {"r²SCAN+rVV10": 143, "r²SCAN": 141, "PBEsol": 139, "LDA": 154, "HSE06": 141}, "C12_GPa": {"r²SCAN+rVV10": 111, "r²SCAN": 104, "PBEsol": 102, "LDA": 118, "HSE06": 95}, "C13_GPa": {"r²SCAN+rVV10": 79, "r²SCAN": 79, "PBEsol": 80, "LDA": 87, "HSE06": 82}, "C44_GPa": {"r²SCAN+rVV10": 46, "r²SCAN": 45, "PBEsol": 43, "LDA": 46, "HSE06": 46}, "sound_speed_along_c_km_per_s": {"r²SCAN+rVV10": 5.9, "r²SCAN": 5.84, "PBEsol": 5.69, "LDA": 5.92, "HSE06": 5.74}, "gap_eV": {"r²SCAN+rVV10": 2.38, "r²SCAN": 2.42, "PBEsol": 1.93, "LDA": 2.02, "HSE06": 3.54}, "lattice_constants_A": {"r²SCAN+rVV10": [3.605, 4.944], "r²SCAN": [3.609, 4.991], "PBEsol": [3.594, 4.98], "LDA": [3.557, 4.88], "HSE06": [3.599, 5.078]}, "what_explains_them_in_r²SCAN+rVV10": {"c_over_a": 1.371, "mean_u": 0.437, "least_and_most_buckling_of_a_column_A": [0.05, 0.49], "volume_per_cation_site_A3": 27.82, "density_g_per_cm3": 4.103, "by_element": {"Zn": {"coordination": 3.9, "bond_A": 1.993, "bader_charge_e": 1.25, "born_charge_11_33_e": [2.01, 2.01], "shift_against_O_pm_per_MV_per_cm": 0.63, "shift_against_O_pm_per_percent_of_strain": 2.17}, "Ca": {"coordination": 4.5, "bond_A": 2.26, "bader_charge_e": 1.53, "born_charge_11_33_e": [2.19, 2.33], "shift_against_O_pm_per_MV_per_cm": 0.8, "shift_against_O_pm_per_percent_of_strain": 2.12}, "O": {"coordination": 3.7, "bond_A": 2.091, "bader_charge_e": -1.39, "born_charge_11_33_e": [-2.1, -2.17]}}, "largest_shear_stress_that_the_held_shape_leaves_GPa": 0.3, "effective_polar_frequency_11_33_per_cm": [367, 264], "ions'_part_of_the_permittivity_33": {"linear": 10.05, "between fields of ±1 MV/cm": 10.06}, "with_the_ions_clamped": {"e33_C_per_m2": -0.29, "C33_GPa": 205}, "ions'_part_of_e33_C_per_m2": {"linear": 2.64, "between strains of ±0.5%": 2.64}}}}, "changes": {"from": "ZnO, stress-free", "the wurtzite phase's static permittivity along c": {"r²SCAN+rVV10": 4.16, "r²SCAN": 4.32, "PBEsol": 4.19, "LDA": 4.14, "HSE06": 3.92, "methods_agree_on_the_sign": "yes"}, "the wurtzite phase's e33, in C/m²": {"r²SCAN+rVV10": 1.02, "r²SCAN": 1.12, "PBEsol": 1.28, "LDA": 1.17, "HSE06": 1.25, "methods_agree_on_the_sign": "yes"}, "the wurtzite phase's d33 with its plane clamped, in pm/V": {"r²SCAN+rVV10": 18.19, "r²SCAN": 19.95, "PBEsol": 24.18, "LDA": 19.36, "HSE06": 24.26, "methods_agree_on_the_sign": "yes"}, "the wurtzite phase's thickness coupling kt², in %": {"r²SCAN+rVV10": 23.3, "r²SCAN": 25.2, "PBEsol": 29.4, "LDA": 25.5, "HSE06": 31.2, "methods_agree_on_the_sign": "yes"}, "the wurtzite phase's C33, in GPa": {"r²SCAN+rVV10": -126, "r²SCAN": -128, "PBEsol": -132, "LDA": -139, "HSE06": -138, "methods_agree_on_the_sign": "yes"}}, "r²SCAN+rVV10_structure_of_the_wurtzite_phase": {"cell_A": [[10.815, 0.0, 0.0], [0.0, 12.488, 0.0], [0.0, 0.0, 9.887]], "fractional_positions": {"Zn": "0.9961 0.0055 0.0009; 0.1662 0.2375 0.0034; 0.9997 0.0240 0.5052; 0.1439 0.2559 0.5088; 0.9903 0.1790 0.7659; 0.1556 0.4079 0.7655; 0.9923 0.6608 0.2609; 0.9913 0.4811 0.5220; 0.9994 0.6558 0.7500; 0.3412 0.1821 0.2716; 0.4983 0.4106 0.2680; 0.5171 0.2510 0.5134; 0.5199 0.9234 0.2630; 0.5093 0.9293 0.7524; 0.8318 0.2524 0.0012; 0.6761 0.0162 0.5132; 0.8336 0.2476 0.5167; 0.6760 0.1695 0.7599; 0.8252 0.4112 0.7517; 0.6616 0.4925 0.0076; 0.8342 0.9102 0.2785; 0.6761 0.4907 0.5072; 0.8292 0.6871 0.5245; 0.6746 0.6588 0.7713", "Ca": "0.9936 0.1626 0.2347; 0.1542 0.4051 0.2316; 0.9834 0.4907 0.9777; 0.1534 0.7578 0.9980; 0.1595 0.9305 0.2422; 0.1432 0.7536 0.4884; 0.1621 0.9324 0.7433; 0.3456 0.0177 0.0055; 0.5053 0.2605 0.9886; 0.3477 0.0118 0.4835; 0.3282 0.1800 0.7253; 0.5119 0.4242 0.7277; 0.3300 0.4921 0.9917; 0.5044 0.7550 0.9858; 0.3328 0.6674 0.2467; 0.3199 0.4850 0.4889; 0.5192 0.7551 0.5005; 0.3259 0.6677 0.7358; 0.6925 0.9975 0.9822; 0.6639 0.1592 0.2454; 0.8235 0.4197 0.2570; 0.8447 0.7547 0.9956; 0.6728 0.6650 0.2332; 0.8429 0.9144 0.7074", "O": "0.9740 0.9911 0.2025; 0.1821 0.2273 0.2077; 0.9915 0.1783 0.4612; 0.1369 0.4063 0.4584; 0.0005 0.0329 0.7053; 0.1392 0.2597 0.7091; 0.9966 0.1699 0.9736; 0.1564 0.3946 0.9766; 0.9900 0.5136 0.2027; 0.1477 0.7489 0.2409; 0.9861 0.6360 0.4702; 0.1535 0.9369 0.4768; 0.9950 0.4905 0.7282; 0.1432 0.7525 0.7228; 0.0007 0.6593 0.9465; 0.1629 0.9374 0.9859; 0.3600 0.0160 0.2426; 0.4910 0.2580 0.2210; 0.3355 0.1975 0.4814; 0.5175 0.4104 0.4813; 0.3508 0.9989 0.7159; 0.5220 0.2468 0.7204; 0.3243 0.1855 0.9474; 0.5103 0.4311 0.9479; 0.3389 0.4873 0.2405; 0.5020 0.7678 0.2317; 0.3317 0.6689 0.4900; 0.5311 0.9311 0.4687; 0.3106 0.4865 0.7289; 0.5228 0.7508 0.7361; 0.3272 0.6689 0.9825; 0.5096 0.9256 0.9518; 0.6796 0.9809 0.2104; 0.8282 0.2543 0.2008; 0.6724 0.1732 0.4736; 0.8307 0.4068 0.4845; 0.6658 0.0122 0.7209; 0.8308 0.2530 0.7199; 0.6809 0.1714 0.9677; 0.8064 0.4048 0.9564; 0.6421 0.4897 0.2097; 0.8508 0.7565 0.2261; 0.6754 0.6428 0.4574; 0.8386 0.9449 0.4755; 0.6905 0.5113 0.7071; 0.8336 0.7288 0.7136; 0.6755 0.6513 0.9790; 0.8670 0.9183 0.9297"}}, "notes_on_the_results": {"doubts": ["The wurtzite phase's softest strain has a modulus of 16 GPa in r²SCAN+rVV10, 18 GPa in r²SCAN, 19 GPa in PBEsol, 18 GPa in LDA and 19 GPa in HSE06, so the constants d that involve it are uncertain."]}, "run_times": ["one phase's search with PET-MAD, and its r²SCAN+rVV10 relaxations in our DFT code, 2 runs (96 atoms): 225 to 295 s each on 8 vCPUs (Intel Xeon).", "r²SCAN+rVV10 relaxations and responses to fields and strains, for 1 phase, in our DFT code (96 atoms): 3,128 s on 16 vCPUs (Intel Xeon).", "the phases relaxed again in r²SCAN, in our DFT code, with steps from PET-MAD (96 atoms): 102 s on 8 vCPUs (Intel Xeon).", "r²SCAN relaxations and responses to fields and strains, for 1 phase, in our DFT code (96 atoms): 2,742 s on 16 vCPUs (Intel Xeon).", "the phases relaxed again in PBEsol, in our DFT code, with steps from PET-MAD (96 atoms): 62 s on 8 vCPUs (AMD EPYC).", "PBEsol relaxations and responses to fields and strains, for 1 phase, in our DFT code (96 atoms): 2,772 s on 16 vCPUs (Intel Xeon).", "the phases relaxed again in LDA, in our DFT code, with steps from PET-MAD (96 atoms): 55 s on 8 vCPUs (AMD EPYC).", "LDA relaxations and responses to fields and strains, for 1 phase, in our DFT code (96 atoms): 3,060 s on 16 vCPUs (Intel Xeon).", "HSE06 relaxations and responses to fields and strains, for 1 phase, in our DFT code (96 atoms): 246 s on one H100."]}